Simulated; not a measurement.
{"formula": "MnAg7", "space_group": "Fm-3m", "property": "magnetic ground state among collinear orders", "method": {"name": "r²SCAN", "program": "dft", "known_error": "On metals of V to Ni other than oxides and halides in our tests, it told rightly whether a magnet has a net moment or is an antiferromagnet in 82 of 96, made strong magnets' net moments 14% too large on average, and gave moments to 13 of 22 that have no magnetic order. Its competing phases and elements may have used any of our builds. Put on one zero, their energies agreed within 0.13 meV per atom in nine of ten, but about one magnetic run in fifty ended in another state."}, "notes": ["The moments are spins alone, and a site's is that within a sphere whose radius is about 0.4 of its atom's shortest bond.", "Plain r²SCAN's moments in the antiferromagnetic metals that we tested were about right where the measured ones are large, but 1 to 2 μB too high where those are about 2 μB or less. Plain r²SCAN also gives moments, small or large, to many metals that have no magnetic order."], "caution": "Some of these results are doubtful; see the notes after them.", "values": {"magnetic_order": "antiferromagnetic", "kind_of_order_is_decided_in_this_method": true, "net_moment_μB_per_formula_unit": 0.0, "site_moments_μB": {"Mn": [4.42, -4.42]}, "list_of_orders": [{"order": "the ground state's order (spins opposed in 2/3 of the Mn–Mn pairs at 5.79 Å)", "energy_meV_per_magnetic_atom": -51}, {"order": "spins opposed in half of the Mn–Mn pairs at 5.79 Å", "energy_meV_per_magnetic_atom": -29}, {"order": "parallel spins", "energy_meV_per_magnetic_atom": 0}]}, "structure": {"cell": {"a": 8.191}, "sites": [["Mn", "4a", 0, 0, 0], ["Ag", "4b", 0.5, 0.5, 0.5], ["Ag", "24d", 0, 0.25, 0.25]], "relaxed_in": "r²SCAN", "starting_structure": "a calculated one from the Alexandria database"}, "ground_state": {"method": "r²SCAN", "program": "dft", "energy_above_hull_meV_per_atom": 42}, "notes_on_the_results": {"notes": ["By their coarse meshes of k-points, the list's energies can be several meV off.", "Spins are opposed in 2/3 of the Mn–Mn pairs at 5.79 Å and in none at 8.19 Å. The spins form alternating (100) layers, 4.1 Å apart.", "This is the lowest state found from three collinear starts. The list's distances and energies, per Mn, are from rougher runs with fewer k-points, on the structure relaxed from parallel spins. With the two compared states relaxed and with the full k-points, this state lies 39 meV per Mn below parallel spins.", "In its magnetic order, a distortion strains the crystal by up to 0.4%, which is averaged out in the structure that is given."]}}